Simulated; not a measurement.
{"formula": "ScZr2Ag", "space_group": "P4mm", "property": "orbital make-up of the electronic states", "method": {"name": "r²SCAN, with Löwdin's projections of the states", "program": "our DFT code", "known_error": "In our tests on 61 crystals, our DFT code and VASP agreed within 0.05 eV on a centre and 1 point on a share nine times in ten, but another choice of orbitals often changes a share by 10 to 60% of itself, and typically moves a centre by 0.1 eV, or by 0.3 for an early metal's d and 0.7 for a metal's p."}, "notes": ["Our DFT code projects the states on free atoms' orbitals, made orthogonal by Löwdin's method, and our own script averages over energy, so counts and shares are approximate.", "A shell's centre is the mean energy of the middle 80% of its filled states, over all its element's atoms, and its marks are the means around their 10% and 90% points. Its count includes its share of the bonds, so a formally empty shell has one too.", "Energies are from the Fermi level, and states are counted down to −12 eV, or −17 for Sc 3d and Zr 4d. A shell may have gaps between its marks, so its centre is a mean and needn't be a level. Weight in a distant band can pull a mark far out, and the centre too.", "Densities of states are of both spins, and are converged to about 5%, except beside narrow peaks and in dips. Those at the Fermi level are averaged over about 0.1 eV, so beside a steep edge they take in its tail.", "The rest of the states lies in shells that aren't named, such as most elements' outer s, or in no orbital, as between the atoms. Most metals' empty p shells aren't projected on, so their neighbours' counts and shares take in part of that weight.", "The d shell of Sc is wide enough to take in part of the neighbours' states, so its weight in the filled states and at the Fermi level can be too high."], "caution": "The crystal's structure or ground state is in some doubt; see the notes after the results.", "values": {"filled_shells": {"Sc 3d": {"electrons_per_atom": 1.8, "centre_eV": -1.2, "lower_mark_eV": -4.0, "upper_mark_eV": -0.2}, "Zr 4d": {"electrons_per_atom": 3.1, "centre_eV": -1.37, "lower_mark_eV": -3.0, "upper_mark_eV": -0.4}, "Ag 4d": {"electrons_per_atom": 9.7, "centre_eV": -5.35, "lower_mark_eV": -5.8, "upper_mark_eV": -4.6}}, "states_at_the_fermi_level_per_eV_per_atom": 0.75, "mean_states_per_eV_per_atom_in_ranges_from_the_fermi_level": {"−1.5 to 0 eV": 0.97, "−0.3 to 0 eV": 0.79, "0 to 0.3 eV": 1.05, "0 to 1.5 eV": 1.13}, "shares_at_the_fermi_level_percent": {"Zr 4d": 48, "Sc 3d": 30, "Ag 4d": 1, "the rest": 21}, "states_at_the_fermi_level_per_eV_per_atom_of_its_element": {"Sc 3d": 0.9, "Zr 4d": 0.71, "Ag 4d": 0.039}}, "structure": {"cell": {"a": 3.234, "c": 8.353}, "sites": [["Sc", "1a", 0, 0, 0], ["Zr", "1a", 0, 0, 0.4641], ["Zr", "1b", 0.5, 0.5, 0.7231], ["Ag", "1b", 0.5, 0.5, 0.2238]], "relaxed_in": "r²SCAN", "starting_structure": "a calculated one from the Alexandria database"}, "ground_state": {"method": "r²SCAN", "program": "our DFT code", "energy_above_hull_meV_per_atom": 50, "magnetic_order": "antiferromagnetic", "kind_of_order_is_decided_in_this_method": false}, "notes_on_the_results": {"notes": ["Within 1.5 eV of the Fermi level the density of states, per eV and atom and averaged over about 0.1 eV, is highest (1.54) at the upper end of that range. Within 1.5 eV of the Fermi level it is lowest (0.73) at −0.05 eV.", "The remaining notes are on the crystal's structure and ground state.", "The magnetic order is undecided, since the lowest states are too close to rank with confidence. DFT often gives a metal weak moments that the real one lacks, so this one's may not be real."]}, "run_times": {"this_property": ["Our DFT code, r²SCAN single point with density of states (8 atoms, 363 k-points, 1,600-point k-mesh for the density of states, spin-polarised): 61 s on 16 vCPUs (AMD EPYC)."]}}